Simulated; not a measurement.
{"formula": "CdZnSe2", "space_group": "I-42d", "property": "band gap under pressure", "method": {"name": "r²SCAN+rVV10, from cells of slightly less and more volume with the shape and atoms relaxed, at 0 K", "program": "dft", "known_error": "In our tests of r²SCAN on nine mostly stiff crystals without moments, the gap's dE/d ln V was on average 1.0 eV from the measured one and its dE/dP 7 meV per GPa, though a soft crystal's error per GPa can be many times that."}, "notes": ["The remaining notes are on the crystal's structure and ground state.", "The gap in r²SCAN+rVV10 is typically 20 to 30% too narrow, by our tests."], "values": {"gap_slope_with_pressure_meV_per_GPa": 49.0, "gap_slope_with_log_volume_eV": -2.97, "least_direct_gap_slope_with_log_volume_eV": -2.97, "hydrostatic_bulk_modulus_GPa": 60.7}, "structure": {"cell": {"a": 5.895, "c": 11.604}, "sites": [["Cd", "4a", 0, 0, 0], ["Zn", "4b", 0, 0, 0.5], ["Se", "8d", 0.278, 0.25, 0.125]], "relaxed_in": "r²SCAN+rVV10", "starting_structure": "a calculated one from the Alexandria database"}, "ground_state": {"method": "r²SCAN+rVV10", "program": "dft", "energy_above_hull_meV_per_atom": 4, "band_gap_eV": 1.36, "magnetic_order": "none"}, "notes_on_the_results": {"notes": ["With 2% less and more volume (steps of 0.02 in ln V), and the shape and atoms relaxed, the pressure changes by +1.27 and −1.16 GPa, which is a bulk modulus of 60.7 GPa. Each 1% of volume changes a by 0.32% and c by 0.37%.", "The r²SCAN+rVV10 gap changes by +60 meV when squeezed and by −59 meV when stretched, so dE/d ln V is −2.97 eV and dE/dP is 49.0 meV per GPa.", "The gap stays direct, so the least direct gap has nearly the same slope."]}, "run_times": {"this_property": ["r²SCAN+rVV10 relaxation in a fixed cell, 5 runs (8 atoms, 200 k-points): from 8 s (1 step) to 13 s (3 steps) on 16 vCPUs (AMD EPYC), summing to 49 s.", "r²SCAN+rVV10 single point with band energies, 3 runs (8 atoms, 75 k-points, bands at 37 k-points): 14 to 16 s each on 4 vCPUs (AMD EPYC), summing to 45 s.", "Together these used 16 vCPU-minutes."]}}